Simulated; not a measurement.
{"formula": "Pt2AgIn2", "space_group": "P4/mbm", "property": "optical response and colour of a metal", "method": {"name": "r²SCAN", "program": "dft", "known_error": "In our tests on 21 metals, its reflectance near 633 nm missed the measured one by 4 percentage points in the median, but by 19 to 28 in copper, TiN and AuAl₂, and in an earlier test by 38 in VN."}, "notes": ["The spectrum is that of independent particles, without local fields or spin–orbit coupling. The free electrons' damping isn't calculated, but taken as 0.1 eV. The transitions between bands are smeared by 0.1 eV, and their lifetimes, which would smooth peaks and dips, are left out.", "A reflectance is a flat surface's at normal incidence, and the colour is that of its mirror reflection in daylight. They and ε are means over polarisations. The film is free-standing and has that mean ε, and the sunlight is AM1.5G. The sphere is far smaller than the wavelength, and a value for a range is a mean over photon energy.", "r²SCAN puts the filled d bands of Ag too high, so any transitions from them begin too low, in a true metal by some tenths of an eV.", "The lowest plasmon is taken as the first energy at which ε₁ rises through zero with an ε₂ under 2, or under 5 if that zero is sharp. The strongest peak of energy loss can lie far higher. Over 8 eV ε₁ often grazes zero, so the plasmon can be many eV wide, and another zero could have counted. Its energy hasn't been tested against measurement."], "structure": {"cell": {"a": 7.519, "c": 3.279}, "sites": [["Pt", "4g", 0.1388, 0.6388, 0], ["Ag", "2a", 0, 0, 0], ["In", "4h", 0.3397, 0.8397, 0.5]], "relaxed_in": "r²SCAN", "starting_structure": "a calculated one from the Alexandria database"}, "values": {"unscreened_plasma_energy_of_free_electrons_eV": 6.12, "least_unscreened_plasma_energy_over_polarisations_eV": 5.49, "polarisation_of_plasmon_and_onset": "along c", "lowest_plasmon_eV": 10.35, "interband_onset_eV": null, "reflectance_percent": {"450 nm": 57, "550 nm": 62, "633 nm": 66, "650 nm": 66}, "permittivity_at_633_nm": {"ε1": -9.7, "ε2": 20}, "interband_ε2": {"0.5 eV": 48, "0.75 eV": 27, "1 eV": 15, "1.25 eV": 12, "1.5 eV": 19, "2 eV": 19, "3 eV": 9.3, "5 eV": 6.3}, "plasmonic_quality_−ε1/ε2_at_633_nm": 0.47, "colour_CIELAB": {"L*": 83, "a*": 1, "b*": 5, "C*": 5}, "sunlight_absorbed_by_an_opaque_piece_percent": 35, "daylight_through_a_10_nm_film_percent": 26, "width_of_hyperbolic_range_eV": 0.0, "absorption_of_a_small_sphere_in_water_um2_per_um3": {"400 to 700 nm": 20, "700 to 1350 nm": 5.8}, "mean_interband_ε2_from_800_to_2500_nm": 21}, "ground_state": {"method": "r²SCAN", "program": "dft", "energy_above_hull_meV_per_atom": 79, "magnetic_order": "none"}, "notes_on_the_results": {"notes": ["The free electrons' plasma energy is 6.12 eV (5.5 across c and 7.2 along c). The plasmon is given for light polarised along c, where the crystal conducts best. That polarisation's ε₁ first rises through zero at 1.37 eV, but with an ε₂ of 8.8 that is too damped to count as a plasmon. The lowest zero that is sharp, or has little loss, is the plasmon at 10.35 eV.", "Up to 8 eV, the mean ε₂ of the transitions between bands has a local peak of 29 at 1.7 eV. For light polarised along c, the ε₂ of the transitions between bands is already over 1 at 0.3 eV, the lowest energy that is looked at, so no onset is given. A clear window, in which it stays under 1 just above the plasmon, is looked for only where the plasmon lies under 5 eV.", "At 633 nm, by axis, ε is −6.3 + 23i across c and −17 + 15i along c. Depending on the polarisation, it reflects 62% across c and 74% along c, a contrast of 13 points by the unrounded values.", "Between 0.5 and 5 eV, a small sphere of it in water absorbs with its most prominent peak at 1.33 eV, where its cross-section for each volume is 13 μm² per μm³ and ε is −4.8 + 6.6i for the polarisation that absorbs most. By 5 eV that cross-section has risen further, to 62. The sphere's plasmon needs ε₁ near −3.5 and a small ε₂.", "From 3.92 eV to 4.76 eV, ε₁ is negative for one polarisation and positive for another, and that is the widest of several such stretches. But to count as hyperbolic it has to be larger in size than ε₂ in both, and no such range is 0.05 eV wide. Within that stretch it comes nearest at 4.42 eV, where ε is −0.74 + 6.0i across c and 0.82 + 6.9i along c."]}, "run_times": {"this_property": ["r²SCAN single point with independent-particle optics (10 atoms, 288 k-points, 144-point k-mesh for the optics, 158 bands, k·p interpolation between the k-points): 1.8 min on 4 vCPUs (AMD EPYC)."]}}